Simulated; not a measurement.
{"formula": "Ce5Gd2O13", "space_group": "R3m", "property": "refractive index and optical absorption", "method": {"name": "r²SCAN by independent particles, moved to HSE06's gap, without excitons, local fields, phonons or spin–orbit coupling", "program": "dft", "known_error": "We have no test on magnets, and in our tests on 54 other crystals with direct gaps over 1.2 eV, it missed the refractive index measured below the gap by 3% on average."}, "notes": ["In a magnet one shift for all transitions is crude, and those within an ion's own shell, which colour many such crystals, are missing. r²SCAN misplaces the f levels of Ce and Gd, so the transitions from or to them are unreliable.", "The onsets share the error of HSE06's gap. In our three tests on gaps that end in an empty f level, HSE06 without spin–orbit coupling lay 0 to 1.1 eV above the measured optical gap.", "The remaining notes are on the crystal's structure and ground state.", "The gap in r²SCAN is typically 20 to 30% too narrow, by our tests.", "r²SCAN can choose the wrong magnetic order, or give one to a crystal that really has none."], "caution": "The crystal's structure or ground state is in some doubt; see the notes after the results.", "values": {"refractive_index_at_long_wavelengths": 2.29, "electronic_permittivity": 5.25, "refractive_index_at_589_nm": 2.41, "birefringence_at_long_wavelengths": 0.008, "birefringence_at_589_nm": 0.004, "abbe_number": 13, "onset_of_direct_absorption_at_1_per_μm_eV": 3.02, "onset_above_band_gap_eV": 0.27, "onset_of_direct_absorption_at_10_per_μm_eV": 3.73, "direct_absorption_at_589_nm_per_μm": 0, "efficiency_of_an_ideal_solar_cell_0.5_μm_thick_by_direct_absorption_percent": 4.1}, "structure": {"cell": {"a": 3.825, "c": 66.673}, "sites": [["Ce", "3a", 0, 0, 0], ["Ce", "3a", 0, 0, 0.142], ["Ce", "3a", 0, 0, 0.286], ["Ce", "3a", 0, 0, 0.4281], ["Ce", "3a", 0, 0, 0.7141], ["Gd", "3a", 0, 0, 0.574], ["Gd", "3a", 0, 0, 0.8563], ["O", "3a", 0, 0, 0.0364], ["O", "3a", 0, 0, 0.1076], ["O", "3a", 0, 0, 0.1831], ["O", "3a", 0, 0, 0.2511], ["O", "3a", 0, 0, 0.3223], ["O", "3a", 0, 0, 0.3935], ["O", "3a", 0, 0, 0.4643], ["O", "3a", 0, 0, 0.6084], ["O", "3a", 0, 0, 0.6794], ["O", "3a", 0, 0, 0.7505], ["O", "3a", 0, 0, 0.8209], ["O", "3a", 0, 0, 0.8884], ["O", "3a", 0, 0, 0.9654]], "relaxed_in": "r²SCAN", "starting_structure": "a calculated one from the Materials Project"}, "ground_state": {"method": "r²SCAN", "program": "dft", "energy_above_hull_meV_per_atom": 38, "magnetic_order": "antiferromagnetic", "kind_of_order_is_decided_in_this_method": false}, "notes_on_the_results": {"notes": ["Every transition is moved up by 1.29 eV, which makes the least direct gap 2.85 eV, as in HSE06. The band gap in HSE06 is 2.75 eV, and without phonons nothing is absorbed between the two.", "The transition across r²SCAN's least direct gap is forbidden or nearly so: its Kane energy 2|p|²/m is under 0.01 eV. The first transition at that point whose mean Kane energy is 1 eV or more lies 1.37 eV higher.", "Some polarisation reaches 1 per μm at 3.01 eV, and at 3.21 eV all of them do, a spread of 0.20 eV. By axis, it is first reached at 3.20 eV across c and 3.01 eV along c.", "Up to 10 eV, the mean ε₂, smoothed by 0.1 eV, has a peak of 8.3 at 4.2 eV.", "Sunlight (AM1.5G) offers 3.5 mA/cm² above the band gap of 2.75 eV, of which a film 500 nm thick on a mirror, with no reflection at its front, absorbs 1.8 by direct transitions. With only the radiative loss of a perfect absorber with that gap, a film's efficiency would be 4.1%.", "The remaining notes are on the crystal's structure and ground state.", "The magnetic order is undecided, since the lowest states are too close to rank with confidence."]}, "run_times": {"this_property": ["HSE06 single point with band energies (40 atoms, 36 k-points, bands at 5 k-points, spin-polarised): 33 min on 32 vCPUs (AMD EPYC).", "r²SCAN single point with independent-particle optics, 2 runs (40 atoms, 100 k-points, spin-polarised): 2.9 min (1 k-point for the optics, 225 empty bands) and 94 min (288 empty bands, k·p interpolation between the k-points) on 16 vCPUs (AMD EPYC).", "Together these used 44 vCPU-hours."]}}